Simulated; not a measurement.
{"formula": "ScTiNi4", "space_group": "F-43m", "property": "plasma frequency and Fermi velocity", "method": {"name": "r²SCAN", "program": "The DFT code and BoltzTraP2 26.3.1", "known_error": "In our tests on 28 metals, its plasma frequencies missed the measured ones by 13% in the median and were mostly too high, most of all in the magnets Fe and FeSn, at 1.7 and 2.6 times the measured."}, "notes": ["BoltzTraP2 interpolated the bands from 220 irreducible k-points. The sums over the Fermi surface are at 300 K, without spin–orbit coupling. The plasma frequency is Drude's, unscreened. All electrons are taken to have one mean free path λ, which isn't calculated. Correlations that make electrons heavier are left out."], "values": {"plasma_frequency_eV": 3.25, "rms_fermi_velocity_1e5_m_per_s": 2.51, "resistivity_times_mean_free_path_1e-16_ohm_m2": 12.7}, "structure": {"cell": {"a": 6.749}, "sites": [["Sc", "4a", 0, 0, 0], ["Ti", "4c", 0.25, 0.25, 0.25], ["Ni", "16e", 0.6247, 0.6247, 0.6247]], "relaxed_in": "r²SCAN", "starting_structure": "a calculated one from the Alexandria database"}, "ground_state": {"method": "r²SCAN", "program": "dft", "energy_above_hull_meV_per_atom": 78, "magnetic_order": "none"}, "notes_on_the_results": {"notes": ["On their own k-mesh, these sums have 0.82 states per eV and atom at the Fermi level."]}, "run_times": {"this_property": ["r²SCAN single point with band energies, 5 runs (6 atoms, 8×8×8 k-mesh): from 9 s (bands at 45 k-points) to 24 s (bands at 320 k-points) on 4 vCPUs (AMD EPYC), summing to 75 s.", "BoltzTraP2, band interpolation and Boltzmann transport, 3 runs (6 atoms, 6 bands): from 6 s (45 irreducible k-points) to 8 s (220 irreducible k-points) on 4 vCPUs (AMD EPYC), summing to 20 s.", "Together these used 6.3 vCPU-minutes."]}}